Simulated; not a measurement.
{"formula": "Fe2Pd4Pt3", "space_group": "C2/m", "property": "magnetic ground state among collinear orders", "method": {"name": "r²SCAN", "program": "dft", "known_error": "On metals of V to Ni other than oxides and halides in our tests, it told rightly whether a magnet has a net moment or is an antiferromagnet in 82 of 96, made strong magnets' net moments 14% too large on average, and gave moments to 13 of 22 that have no magnetic order. Its competing phases and elements may have used any of our builds. Put on one zero, their energies agreed within 0.13 meV per atom in nine of ten, but about one magnetic run in fifty ended in another state."}, "notes": ["The moments are spins alone, and a site's is that within a sphere whose radius is about 0.4 of its atom's shortest bond.", "A label such as Pd1 counts that element's sites, in the structure's order.", "The values with spin–orbit coupling rest on a further run, with no atom moved and the spins started along c. All the others leave it out.", "Moments that are too large can reverse the polarisation's sign, as they do in iron.", "r²SCAN puts the magnetic metals Cr, Fe and Co too low in energy beside many of their compounds, so one that has been made can seem unstable, most of all where that element is among its competing phases.", "In our tests r²SCAN made most magnetic metals' net moments too large, a few by over half. A weak moment can be several times too large, and even a large one may not be real."], "caution": "Some of these results are doubtful; see the notes after them.", "structure": {"cell": {"a": 8.696, "b": 3.901, "c": 8.19, "beta": 109.09}, "sites": [["Fe", "4i", 0.332, 0, 0.7756], ["Pd", "4i", 0.0034, 0, 0.6703], ["Pd", "4i", 0.3342, 0, 0.1073], ["Pt", "2a", 0, 0, 0], ["Pt", "4i", 0.3302, 0, 0.4441]], "relaxed_in": "r²SCAN", "starting_structure": "a calculated one from the Alexandria database"}, "values": {"magnetic_order": "ferromagnetic", "kind_of_order_is_decided_in_this_method": true, "net_moment_μB_per_formula_unit": 9.07, "magnetisation_T": 0.81, "site_moments_μB": {"Fe": 3.51, "Pd1": 0.31, "Pd2": 0.31, "Pt1": 0.34, "Pt2": 0.39}, "spin_polarisation_at_fermi_level_percent": -65, "with_spin_orbit": {"sizes_of_spin_moments_μB": {"Fe": 3.5, "Pd": 0.29, "Pt": 0.34}, "net_spin_moment_μB_per_formula_unit": 8.88}, "without_it_on_the_same_k_points": {"sizes_of_spin_moments_μB": {"Fe": 3.51, "Pd": 0.31, "Pt": 0.37}, "net_spin_moment_μB_per_formula_unit": 9.08}, "list_of_orders": [{"order": "parallel spins", "energy_meV_per_magnetic_atom": 0}, {"order": "spins opposed in none of the Fe–Fe pairs at 3.87 Å, none at 3.90 Å, all at 4.69 Å and none at 4.77 Å", "energy_meV_per_magnetic_atom": 33}, {"order": "spins opposed in none of the Fe–Fe pairs at 3.87 Å, half at 3.90 Å, 1/4 at 4.69 Å and 1/4 at 4.77 Å", "energy_meV_per_magnetic_atom": 54}, {"order": "spins opposed in all of the Fe–Fe pairs at 3.87 Å, none at 3.90 Å, none at 4.69 Å and 1/3 at 4.77 Å", "energy_meV_per_magnetic_atom": 55}]}, "ground_state": {"method": "r²SCAN", "program": "dft", "energy_above_hull_meV_per_atom": 35}, "notes_on_the_results": {"notes": ["By their coarse meshes of k-points, the list's energies can be several meV off.", "The polarisation is averaged over about 0.1 eV, and is negative since it favours the minority spin.", "This is the lowest state found from 15 collinear starts. The list's distances and energies, per Fe, are from rougher runs with fewer k-points, on the structure relaxed from parallel spins. With the two compared states relaxed and with the full k-points, the best other state lies 30 meV per Fe higher. The list leaves out further states, from +91 up."]}}